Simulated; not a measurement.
{"molecule": "SF5Br", "what": "The cross section and rate for the ionisation of bromopentafluorosulfur by electrons, with its polarisability, in the gas", "formula": "BrF5S", "about": "Each species is calculated as one molecule in vacuum, in its lowest form found. Molecules are chosen to fill series, and some have never been made.", "series": ["The ions of SF5X, in the gas", "The ions of SFₙBr, in the gas"], "method": {"structure": "The lowest form found of the neutral, a singlet, from starts that the learned potential OrbMol-v2 proposed. It was relaxed in ωB97X-D3(BJ), in PySCF.", "cross_section": "The binary-encounter-Bethe (BEB) model of Kim and Rudd (Phys. Rev. A 50, 3954), a formula with no fitted constant, on the binding and kinetic energies of Hartree–Fock orbitals from PySCF 2.15.1. Those are in def2-TZVP. The level with the largest share (94%) of the orbital that ωB97X-D3(BJ)'s ion lacks is moved to ωB97M-V's vertical ionisation energy, as is any that lies above that, and the others keep Hartree–Fock's energies, which are often too deep. The rates depend strongly on those levels, so they're rougher than the peak. It's the total over all the ions that a collision gives, but leaves out excitation followed by autoionisation. Orbitals of like energies are listed together. Atoms beyond Ne have that basis uncontracted, and SBKJC core potentials, after Huo and Kim (Chem. Phys. Lett. 319, 576). Ionisation from those cores is left out.", "on_G₀W₀'s_levels": "The same sum, on ωB97X-D3(BJ)'s orbitals in that basis, with their binding energies from PySCF's G₀W₀ (density-fitted, by analytic continuation), and with no level moved. Each estimates a band of the photoelectron spectrum, without spin–orbit coupling, though beyond about 20 eV a real band often breaks up into satellites. Levels that DFT puts deeper than 40 eV only keep DFT's energies, and are marked so. A level's make-up is Löwdin's, in the free atoms' orbitals.", "dipole_and_polarisability": "ωB97M-V without its VV10 term, in PySCF, with all electrons in x2c-TZVPPall and diffuse functions. The polarisability is the electronic part alone, from the dipole in small static fields."}, "checks_against_measurements": ["On 13 measured peak cross sections of main-group molecules (etchants, CO2 and halides of Si, Ga, Ge and Sn), BEB on Hartree–Fock's levels is off by a mean of 1.54 Å² (20.6%), and it misses the limits that were set beforehand (20% in values, 50% in their differences, and 85% of those with the right sign). Its mean signed error is -9.8%, and its largest is 3.71 Å². Its differences between related molecules are 38% off, and 10 of the 11 that are clearly not zero have the right sign. On those 13, BEB on G₀W₀'s levels is off by 22.7%, and misses the limits too. On 7 more (alcohols, oxides of nitrogen and C2H2), which are too few to judge, the two are off by 12.5% and 20.6%, or 16.1% and 19.5% with a rough value for SiMe4.", "The rates, and the cross sections away from the peak, aren't checked.", "On 240 measured photoelectron bands up to 20 eV, of 50 small closed-shell molecules with no metal (matched in order), G₀W₀ is off by a mean of 0.24 eV (1.6%) and at most 1.0 eV, which passes the limit of 3% that was set beforehand. On 58 measured first bands of closed shells, many with heavy atoms, G₀W₀ is off by a mean of 0.15 eV (1.3%) and at most 0.5 eV, which passes the limit of 3% that was set beforehand. Radicals' aren't checked.", "On 16 measured polarisabilities (of hydrides, halides, three metallocenes and OsO4), ωB97M-V is off by a mean of 0.31 Å³ (3.6%), which passes the limit of 6% that was set beforehand, as do its trends. It had no case like this one, so this counts as unchecked."], "vertical_ionisation_energy_eV": {"ωB97M-V": 11.59, "PBE0-D3(BJ)": 11.55, "r²SCAN-D4": 11.45, "B2GP-PLYP-D3(BJ)": 11.65, "CCSD(T)": 11.71}, "Hartree–Fock_orbitals_[binding_eV,kinetic_eV,electrons]": [[12.5, 22.1, 4, "moved to the ionisation energy"], [14.9, 46.8, 2], [18.2, 97.2, 2], [18.6, 93.6, 4], [19.4, 88.9, 8], [19.7, 86.1, 2], [21.5, 77.4, 4], [22.1, 75.5, 2], [23.5, 60.7, 2], [24.3, 70.8, 4], [28.3, 46.5, 2], [30.9, 36.2, 2], [44.9, 107.5, 4], [46.0, 99.4, 4], [48.8, 78.2, 2], [717.6, 1013.4, 10]], "BEB_cross_section_Å²": {"12 eV": 0.0905, "15 eV": 0.777, "20 eV": 2.0, "30 eV": 4.95, "50 eV": 8.32, "70 eV": 9.67, "100 eV": 10.2, "200 eV": 9.1, "500 eV": 5.91, "1000 eV": 3.74}, "its_peak": {"eV": 104, "Å²": 10.2}, "BEB_rate_coefficient_for_Maxwellian_electrons_m³_per_s": {"kT = 2 eV": {"value": 1e-16, "with_the_methods'_highest_and_lowest_ionisation_energies": [9.7e-17, 1.1e-16]}, "kT = 3 eV": {"value": 1e-15, "with_the_methods'_highest_and_lowest_ionisation_energies": [9.7e-16, 1.1e-15]}, "kT = 5 eV": {"value": 7.9e-15, "with_the_methods'_highest_and_lowest_ionisation_energies": [7.6e-15, 8.1e-15]}, "kT = 10 eV": {"value": 5e-14, "with_the_methods'_highest_and_lowest_ionisation_energies": [4.9e-14, 5.1e-14]}}, "on_G₀W₀'s_levels": {"G₀W₀_levels_[binding_eV,kinetic_eV,electrons,make-up]": [[11.9, 25.1, 4, "94% Br 4p"], [13.9, 55.8, 2, "44% Br 4p, 43% F 2p"], [15.5, 99.4, 2, "100% F 2p"], [16.0, 94.0, 4, "97% F 2p"], [16.7, 90.5, 6, "99% F 2p"], [17.2, 84.4, 2, "91% F 2p"], [17.9, 89.7, 2, "96% F 2p"], [18.7, 75.3, 4, "95% F 2p"], [19.2, 73.9, 2, "97% F 2p"], [21.1, 59.9, 2, "56% F 2p"], [21.8, 72.8, 4, "70% F 2p"], [25.2, 53.7, 2, "33% F 2p, 31% Br 4s"], [26.9, 33.2, 2, "52% Br 4s"], [38.1, 111.4, 2, "98% F 2s"], [39.3, 100.7, 6, "82% F 2s"], [41.3, 72.3, 2, "63% F 2s, 26% S 3s", "DFT's"], [675.5, 1012.8, 10, "100% F 1s", "DFT's"]], "BEB_cross_section_Å²": {"12 eV": 0.0281, "15 eV": 0.68, "20 eV": 2.36, "30 eV": 5.95, "50 eV": 9.78, "70 eV": 11.3, "100 eV": 11.8, "200 eV": 10.4, "500 eV": 6.73, "1000 eV": 4.24}, "its_peak": {"eV": 101, "Å²": 11.8}, "BEB_rate_coefficient_for_Maxwellian_electrons_m³_per_s": {"kT = 2 eV": 9.4e-17, "kT = 3 eV": 1e-15, "kT = 5 eV": 8.8e-15, "kT = 10 eV": 5.8e-14}, "agreement": "Its first level, at 11.85 eV, is 1% above ωB97M-V's vertical ionisation energy without its spin–orbit shift. Its peak is 16% above that on Hartree–Fock's levels, and its rate at kT = 3 eV is 1% above theirs."}, "in_ωB97M-V": {"dipole_moment_D": 0.86, "mean_polarisability_Å³": 7.67}, "atoms_in_ωB97X-D3(BJ)_Å": "S 0.000 0.000 0.000; F -1.074 -1.135 -0.253; F 1.004 -0.733 -0.981; F 1.090 1.113 0.282; F -0.990 0.711 1.010; F 0.581 -0.843 1.196; Br -0.822 1.192 -1.688", "run_times": ["ωB97X-D3(BJ) relaxations of a neutral species, with its vibrations, and its single points in four functionals and with spin–orbit coupling, and its ions at that structure, its Hartree–Fock orbitals and its dipole in small fields, in PySCF (7 atoms): 504 s on 8 vCPUs (AMD EPYC).", "ωB97X-D3(BJ) single points of a neutral and its cation, with the neutral's Hartree–Fock orbitals and G0W0 levels, in PySCF (7 atoms): 121 s on 4 vCPUs (AMD EPYC)."]}